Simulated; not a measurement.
{"formula": "NiAl2GeO6", "space_group": "R3", "property": "magnetic ground state among collinear orders", "method": {"name": "r²SCAN+U (U = 2.4 eV on Ni)", "program": "dft", "known_error": "On oxides and halides with a U in our tests, it told rightly whether a magnet has a net moment or is an antiferromagnet in 158 of 184, missed measured ordered moments by 0.3 μB on average, and gave an order to 10 of 11 that really have none."}, "notes": ["The moments are spins alone, and a site's is that within a sphere whose radius is about 0.4 of its atom's shortest bond.", "A label such as O1 counts that element's sites, in the structure's order.", "In our tests on oxides of divalent Mn or Ni, the gap in r²SCAN with a U was mostly too narrow, by up to 1.8 eV."], "caution": "Some of these results are doubtful; see the notes after them.", "structure": {"cell": {"a": 4.86, "c": 13.234}, "sites": [["Ni", "3a", 0, 0, 0], ["Al", "3a", 0, 0, 0.2059], ["Al", "3a", 0, 0, 0.7067], ["Ge", "3a", 0, 0, 0.5059], ["O", "9b", 0.0178, 0.3467, 0.7765], ["O", "9b", 0.0537, 0.6948, 0.2709]], "relaxed_in": "r²SCAN+U (U = 2.4 eV on Ni)", "starting_structure": "a calculated one from the Alexandria database"}, "values": {"magnetic_order": "antiferromagnetic", "kind_of_order_is_decided_in_this_method": false, "net_moment_μB_per_formula_unit": 0.0, "site_moments_μB": {"Ni": [1.68, -1.68], "O1": [0.04, -0.04], "O2": [0.04, -0.04]}, "list_of_orders": [{"order": "the ground state's order (spins opposed in none of the Ni–Ni pairs at 4.86 Å and all at 5.23 Å)", "energy_meV_per_magnetic_atom": -0.4}, {"order": "parallel spins", "energy_meV_per_magnetic_atom": 0}, {"order": "spins opposed in 2/3 of the Ni–Ni pairs at 4.86 Å and 2/3 at 5.23 Å", "energy_meV_per_magnetic_atom": 0.2}, {"order": "spins opposed in 2/3 of the Ni–Ni pairs at 4.86 Å and 1/3 at 5.23 Å", "energy_meV_per_magnetic_atom": 0.3}]}, "ground_state": {"method": "r²SCAN+U", "program": "dft", "energy_above_hull_meV_per_atom": 38}, "notes_on_the_results": {"notes": ["By their coarse meshes of k-points, the list's energies can be several meV off.", "The lowest orders that were compared lie within 1 meV per magnetic atom of each other, so in this method the crystal would order only below about 10 K, if at all, unless other pairs of spins couple more strongly.", "The magnetic order is undecided, since the lowest states are too close to rank with confidence. One of them has a net moment of 2.0 μB per formula unit, and the values are for another. Spins are parallel out to 4.86 Å, and opposed in all of the Ni–Ni pairs at 5.23 Å and in all at 7.14 Å. The spins form alternating (001) layers, 4.4 Å apart.", "This is the lowest state found from five collinear starts. The list's distances and energies, per Ni, are from rougher runs with fewer k-points, on the structure relaxed from parallel spins. With the full k-points, and relaxed only where that promised a gain, this state lies 0.4 meV per Ni below parallel spins. The gap depends on the order: in r²SCAN+U and on the same k-points, another state, with a net moment of 2.0 μB per formula unit, has a gap that is 0.22 eV narrower. The list leaves out the state without moments, which lies at +2621."]}}